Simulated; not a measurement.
{"formula": "ZnIn2O4", "space_group": "Fd-3m", "property": "surface energy and band edges", "of": {"face": "(1 0 0)", "termination": "half a plane of Zn, with In2O4 at 1.12 Å beneath it as cut"}, "method": {"name": "r²SCAN on a slab, with HSE06 for the band edges that are marked so", "program": "dft", "known_error": "In our tests on ten faces, ionisation energies were on average 0.4 eV off in HSE06 and 0.8 in r²SCAN, and up to 1.1 and 1.7 too low (MgO), and seven faces' affinities 0.3 and 0.4 eV off on average, and up to 0.9 and 1.2; the surface energy is untested."}, "notes": ["The band edges are the crystal's own, and leave out the face's states in the gap.", "The cut leaves half of one plane on each side, and a face that ends in a whole plane can have very different values.", "The cut breaks 10.0 In–O (2.18 Å) and 5.0 Zn–O (2.02 Å) bonds per nm², for the two new faces together.", "The slab is bare and stoichiometric. A learned potential (PET-OMat) chose its cut and starting positions, from which r²SCAN relaxed it, with its middle held. A reconstruction may have been missed.", "The remaining notes are on the crystal's structure and ground state.", "The gap of an oxide of Zn, Cd, In or tetravalent Sn in r²SCAN is often half the real one."], "caution": "The crystal's structure or ground state is in some doubt; see the notes after the results.", "structure": {"origin_choice": 2, "cell": {"a": 8.925}, "sites": [["Zn", "8a", 0.125, 0.125, 0.125], ["In", "16d", 0.5, 0.5, 0.5], ["O", "32e", 0.256, 0.256, 0.256]], "relaxed_in": "r²SCAN", "starting_structure": "a calculated one from the Materials Project", "slab": {"atoms": 140, "thickness_A": 22.3, "surface_cell": {"a": 8.93, "b": 8.93, "gamma": 90.0}}}, "values": {"surface_energy_J_per_m2": 1.15, "ionisation_energy_eV": 6.27, "electron_affinity_eV": 4.35, "ionisation_energy_hse06_eV": 6.94, "electron_affinity_hse06_eV": 3.99, "gap_at_face_eV": 1.64, "filled_surface_states_above_valence_top_eV": 0.28, "tensile_surface_stress_averaged_over_directions_N_per_m": -0.2, "outer_atoms_move_out_from_slab_middle_A": {"Zn": -0.87}}, "ground_state": {"method": "r²SCAN", "program": "dft", "energy_above_hull_meV_per_atom": 33, "magnetic_order": "none"}, "notes_on_the_results": {"notes": ["The remaining notes are on the crystal's structure and ground state.", "Learned potentials relaxed some other structures of this formula and put them higher, and DFT didn't calculate them, so one may still be lower."]}, "run_times": {"this_property": ["The learned potential PET-OMat, first guess at the structure, which DFT may not use (14 atoms): 19 s on 4 vCPUs (AMD EPYC).", "The learned potential PET-OMat, screening and relaxations of candidate slabs, 3 runs (at most 128 atoms): from 1.9 min (1 face) to 5.1 min (8 faces) on 16 vCPUs, summing to 9.5 min.", "r²SCAN relaxation in a fixed cell (84 atoms, 4 k-points, cell with vacuum, 5 steps): 4 s on one H100 GPU.", "r²SCAN single point, 2 runs: 11 s (28 atoms, 54 k-points) and 67 s (84 atoms, 9 k-points, cell with vacuum) on 4 vCPUs (AMD EPYC).", "r²SCAN relaxation in a fixed cell, 6 runs (cell with vacuum): from 20 s (56 atoms, 6 k-points, 5 steps) to 2.4 min (84 atoms, 24 k-points, 5 steps) on 16 vCPUs (Intel Xeon), summing to 6.9 min.", "r²SCAN single point, 8 runs (cell with vacuum): from 28 s (56 atoms, 8 k-points) to 96 s (84 atoms, 45 k-points) on 16 vCPUs, summing to 6.9 min.", "r²SCAN single point, 6 runs: from 6 s (14 atoms, 80 k-points) to 8.0 min (28 atoms, 585 k-points) on 4 vCPUs, summing to 12 min.", "r²SCAN single point with band energies, 3 runs (cell with vacuum): from 2.5 min (84 atoms, 12 k-points, bands at 16 k-points) to 3.4 min (140 atoms, 9 k-points, bands at 16 k-points) on 16 vCPUs (Intel Xeon), summing to 8.3 min.", "r²SCAN single point with band energies (14 atoms, 4×4×4 k-mesh, bands at 1 k-point): 11 s on 4 vCPUs (Intel Xeon).", "HSE06 single point (14 atoms, 4×4×4 k-mesh): 13 s on 16 vCPUs (AMD EPYC).", "HSE06 single point, 3 runs (cell with vacuum): from 85 s (56 atoms, 4 k-points) to 4.5 min (56 atoms, 8 k-points) on 16 vCPUs (Intel Xeon), summing to 9.2 min.", "Together these used 12 vCPU-hours and 4 s of an H100.", "These runs were for 4 cuts of its faces together."]}}